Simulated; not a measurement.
{"formula": "MnIn2SbO8", "space_group": "Cmmm", "property": "band gap", "method": {"name": "HSE06, without phonons or spin–orbit coupling", "program": "dft", "known_error": "In our tests on 44 magnetic insulators of 3d metals, HSE06 missed the measured gap, mostly an edge of absorption, by 0.7 eV on average, and was usually too wide."}, "notes": ["The least direct gap is taken within one spin.", "HSE06 can hold up moments and open a false gap in a compound that is really a metal, as many with one d electron or a mixed valence are.", "HSE06 with spin–orbit coupling isn't set up here for magnets.", "Spin–orbit coupling, which is left out, may change this gap.", "Coordinates of k are in the reciprocal axes of the conventional cell.", "The remaining notes are on the crystal's structure and ground state.", "r²SCAN+U can choose the wrong magnetic order, or give one to a crystal that really has none."], "caution": "The crystal's structure or ground state is in some doubt; see the notes after the results.", "structure": {"cell": {"a": 6.641, "b": 6.814, "c": 6.255}, "sites": [["Mn", "2a", 0, 0, 0], ["In", "4l", 0, 0.5, 0.2475], ["Sb", "2d", 0, 0, 0.5], ["O", "4g", 0.2786, 0, 0], ["O", "4h", 0.2922, 0, 0.5], ["O", "8n", 0, 0.1806, 0.2412]], "relaxed_in": "r²SCAN+U (U = 1.7 eV on Mn)", "starting_structure": "a calculated one from the Alexandria database"}, "values": {"band_gap_eV": 0.25, "gap_type": "indirect", "valence_top_at": "zone-boundary point k = (0, 0, 0.5)", "conduction_bottom_at": "zone-boundary point k = (0.5, 0.5, 0.5)", "least_direct_gap_eV": 0.46, "least_direct_gap_at": "zone-boundary point k = (0, 0, 0.5)", "band_gap_with_spin_orbit_eV": null, "sizes_of_the_largest_moments_within_atomic_spheres_μB": {"Mn": 2.59, "O": 0.36}}, "ground_state": {"method": "r²SCAN+U", "program": "dft", "energy_above_hull_meV_per_atom": 147, "band_gap_eV": 0.0, "band_gap_with_spin_orbit_eV": 0.0, "magnetic_order": "ferromagnetic", "kind_of_order_is_decided_in_this_method": false}, "notes_on_the_results": {"notes": ["Both edges belong to the majority spin.", "The remaining notes are on the crystal's structure and ground state.", "The magnetic order is undecided, since the lowest states are too close to rank with confidence.", "The crystal comes out as a metal with its U, which suits insulators: a U favours moments, and an order of charges or orbitals that would open a gap can be missed."]}, "run_times": {"this_property": ["HSE06 single point with band energies, 3 runs (12 atoms, 108 k-points, spin-polarised): from 51 s to 59 s (both of those: bands at 9 k-points) on 16 vCPUs (AMD EPYC), summing to 2.7 min.", "PBEsol+U single point, 6 runs (12 atoms, 3×3×3 k-mesh, spin-polarised): 6 to 8 s each on 4 vCPUs, summing to 44 s.", "PBEsol+U search for the lowest filling of the orbitals (12 atoms, 3×3×3 k-mesh, spin-polarised, light settings): 6 s on 4 vCPUs (Intel Xeon).", "Together these used 47 vCPU-minutes."]}}